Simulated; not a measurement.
{"formula": "Zn2OF2", "space_group": "Ibam", "property": "refractive index and optical absorption", "method": {"name": "r²SCAN by independent particles, moved to HSE06's gap, without excitons, local fields, phonons or spin–orbit coupling", "program": "dft", "known_error": "In our tests on 54 crystals with direct gaps over 1.2 eV, it missed the refractive index measured below the gap by 3% on average, while Abbe numbers were about a quarter too high, and absorption near the edge was often only half the measured."}, "notes": ["The onsets share the error of HSE06's gap. In our tests on 31 oxides and halides of Zn, Cd, Ga, In, Ge, Sn or Sb, HSE06's gap was nearly always narrower than the measured one, by 0.55 eV on average.", "The remaining notes are on the crystal's structure and ground state.", "The gap of an oxide of Zn, Cd, In or tetravalent Sn in r²SCAN is often half the real one."], "structure": {"cell": {"a": 5.126, "b": 8.103, "c": 5.673}, "sites": [["Zn", "8j", 0.2057, 0.104, 0], ["O", "4a", 0, 0, 0.25], ["F", "8j", 0.0707, 0.3395, 0]], "relaxed_in": "r²SCAN", "starting_structure": "a calculated one from the Open Quantum Materials Database"}, "values": {"refractive_index_at_long_wavelengths": 1.67, "electronic_permittivity": 2.79, "refractive_index_at_589_nm": 1.69, "refractive_index_at_589_nm_by_polarisation": {"along a": 1.71, "along b": 1.68, "along c": 1.7}, "birefringence_at_long_wavelengths": 0.025, "birefringence_at_589_nm": 0.027, "abbe_number": 35, "onset_of_direct_absorption_at_1_per_μm_eV": 3.51, "onset_above_band_gap_eV": 0.05, "onset_of_direct_absorption_at_10_per_μm_eV": 5.3, "direct_absorption_at_589_nm_per_μm": 0, "efficiency_of_an_ideal_solar_cell_0.5_μm_thick_by_direct_absorption_percent": 1.1}, "ground_state": {"method": "r²SCAN", "program": "dft", "energy_above_hull_meV_per_atom": 85, "magnetic_order": "none"}, "notes_on_the_results": {"notes": ["Every transition is moved up by 1.36 eV, which makes the least direct gap 3.46 eV, as in HSE06. That is also its band gap.", "The transition across r²SCAN's least direct gap, at Γ, is allowed: its Kane energy 2|p|²/m is 1.08 eV, as a mean over polarisations (0.00 along a, 0.00 along b and 3.3 along c).", "Some polarisation reaches 1 per μm at 3.46 eV, and at 4.88 eV all of them do, a spread of 1.42 eV. By axis, it is first reached at 4.74 eV along a, 4.88 eV along b and 3.46 eV along c.", "Up to 10 eV, the mean ε₂, smoothed by 0.1 eV, has a peak of 1.6 at 9.5 eV."]}, "run_times": {"this_property": ["HSE06 single point with band energies (10 atoms, 75 k-points, bands at 2 k-points): 10 s on 16 vCPUs (AMD EPYC).", "r²SCAN single point with independent-particle optics (10 atoms, 144 k-points, 72-point k-mesh for the optics, 72 bands, k·p interpolation between the k-points): 27 s on 4 vCPUs (AMD EPYC).", "r²SCAN single point with independent-particle optics (10 atoms, 144 k-points, 1 k-point for the optics, 15 empty bands): 10 s on 4 vCPUs (AMD EPYC).", "Together these used 5.1 vCPU-minutes."]}}